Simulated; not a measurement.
{"formula": "BaTi2O5", "space_group": "Pnma", "property": "Seebeck coefficient against doping and temperature", "of": {"carriers": "holes"}, "method": {"name": "Boltzmann equation at a constant relaxation time, on r²SCAN's bands with spin–orbit coupling", "program": "The DFT code and BoltzTraP2 26.3.1", "known_error": "In our only tests with gaps over 1 eV in r²SCAN, on three oxides and TiCoSb, whose gaps reach 2.2 eV, it fell short of all 14 measured coefficients, typically by a third. Our checks add no k-points between the lines that a note describes, so a value can occasionally be off by several times what they show, above all where many bands cross near an edge, as in a supercell."}, "notes": ["Each mass is that of one parabolic band with as many holes and the same conductivity or Seebeck coefficient.", "The values without an axis are for grains of all orientations side by side.", "While one sign of carrier conducts, the coefficient depends on how the relaxation time changes with energy, and not on its length. The second set of values has scattering in proportion to the density of states, which in doped crystals missed measurements by more, nearly always falling short, and sometimes had the wrong sign.", "Doping only moves the Fermi level in the static crystal's bands, which is crude at 10²¹ per cm³. Phonon drag and polarons are left out, and whether the crystal can be so doped or so heated isn't calculated.", "The remaining notes are on the crystal's structure and ground state.", "In a wide-gap oxide of Ti, V, Nb, Ta, Mo or W, the gap in r²SCAN is typically 0 to 15% below the measured edge of absorption, by our tests."], "caution": "Some of these results are doubtful; see the notes after them.", "structure": {"cell": {"a": 10.304, "b": 3.919, "c": 10.913}, "sites": [["Ba", "4c", 0.05, 0.25, 0.177], ["Ti", "4c", 0.1468, 0.25, 0.5923], ["Ti", "4c", 0.2662, 0.25, 0.8974], ["O", "4c", 0.0996, 0.25, 0.9246], ["O", "4c", 0.1992, 0.25, 0.417], ["O", "4c", 0.2654, 0.25, 0.7201], ["O", "4c", 0.3258, 0.25, 0.0694], ["O", "4c", 0.4893, 0.25, 0.8508]], "relaxed_in": "r²SCAN", "starting_structure": "a calculated one from the Materials Project"}, "values": {"net_doping_per_cm3": [1e+18, 1e+19, 1e+20, 1e+21], "seebeck_coefficient_microvolt_per_K": {"300 K": [772, 573, 375, 174], "600 K": [813, 614, 416, 215], "900 K": [841, 642, 444, 244]}, "seebeck_coefficient_with_scattering_by_density_of_states_microvolt_per_K": {"300 K": [783, 584, 386, 186], "600 K": [815, 617, 418, 215], "900 K": [832, 634, 435, 233]}, "seebeck_coefficient_by_axis_microvolt_per_K": {"a": {"300 K": [746, 548, 349, 144], "600 K": [792, 593, 394, 195], "900 K": [835, 636, 438, 242]}, "b": {"300 K": [782, 583, 385, 184], "600 K": [818, 619, 420, 218], "900 K": [840, 641, 442, 242]}, "c": {"300 K": [742, 544, 344, 140], "600 K": [807, 608, 410, 216], "900 K": [863, 664, 466, 273]}}, "conductivity_over_relaxation_time_1e18_per_ohm_m_s": {"300 K": [0.0051, 0.051, 0.51, 5.0], "600 K": [0.0045, 0.045, 0.45, 4.4], "900 K": [0.0039, 0.039, 0.39, 3.8]}, "conductivity_over_relaxation_time_by_axis_1e18_per_ohm_m_s": {"a": {"300 K": [0.0027, 0.027, 0.27, 2.4], "600 K": [0.002, 0.019, 0.19, 1.8], "900 K": [0.0016, 0.016, 0.16, 1.5]}, "b": {"300 K": [0.011, 0.11, 1.1, 11], "600 K": [0.011, 0.11, 1.1, 10], "900 K": [0.0092, 0.092, 0.92, 8.9]}, "c": {"300 K": [0.0014, 0.014, 0.14, 1.3], "600 K": [0.0011, 0.011, 0.11, 1.0], "900 K": [0.00097, 0.0097, 0.097, 0.94]}}, "fermi_level_below_the_valence_band_top_eV": {"300 K": [-0.18, -0.12, -0.06, 0.01], "600 K": [-0.4, -0.28, -0.16, -0.03], "900 K": [-0.63, -0.45, -0.27, -0.08]}, "conductivity_mass_in_electron_masses": {"300 K": [5.6, 5.6, 5.6, 5.7], "600 K": [6.2, 6.2, 6.2, 6.4], "900 K": [7.2, 7.2, 7.2, 7.4]}, "seebeck_mass_in_electron_masses": {"300 K": [8.6, 8.6, 8.5, 7.6], "600 K": [5.9, 5.9, 5.9, 5.5], "900 K": [4.9, 4.9, 4.9, 4.7]}, "highest_power_factor_over_relaxation_time_1e10_W_per_m_K2_s": {"300 K": 15, "600 K": 20, "900 K": 23}, "doping_at_that_power_factor_per_cm3": {"300 K": 9e+20, "600 K": 1e+21, "900 K": 1e+21}, "seebeck_coefficient_at_that_power_factor_microvolt_per_K": {"300 K": 181, "600 K": 215, "900 K": 244}, "gap_of_these_bands_eV": 3.3}, "ground_state": {"method": "r²SCAN", "program": "dft", "energy_above_hull_meV_per_atom": 1, "magnetic_order": "none"}, "notes_on_the_results": {"notes": ["The holes are so heavy that they may hop rather than move in bands, which the calculation assumes.", "The bands have a gap of 3.30 eV, against a gap of 3.30 eV without spin–orbit coupling.", "Within 0.3 eV of their top, the valence bands have maxima at the zone-boundary point k = (0.5, 0.5, 0.5) (one valley, shared by 4 bands), at Γ (one valley, 0.20 eV lower) and at the zone-boundary point k = (0, 0.5, 0.5) (one valley, shared by 2 bands, 0.21 eV lower). Here k is in the reciprocal axes of the conventional cell. Valleys with a barrier of under 15 meV between them count as one. Where two bands cross, the interpolation can make the crossing look like a valley.", "The sums count the calculated bands' states within 1.2 eV of the band edges, with BoltzTraP2's limit on the Fermi function's argument (fd._FD_XMAX) set to 60. For the second set, our script finds the mean squared velocity at each energy in bins of 0.005 meV, on up to eight randomly shifted k-meshes.", "BoltzTraP2 interpolated the bands from 203 k-points that symmetry leaves distinct, and misses further points near the edges by about 2 meV. The crystal's lattice planes lie up to 10.9 Å apart, so each k-point near a band edge was put on a line of 12 across the zone, at right angles to those planes. As a check, the sums were repeated with lines of half as many, and with a Fourier series that is smoother from one line to the next, each time with other random shifts. That changes the given tables of Seebeck coefficients and conductivities by 5% or less, with a coefficient's size taken as at least 86 μV/K and at most 500.", "The highest power factor is sought among the dopings of 10¹⁷ to 10²¹ per cm³ that give the coefficient the carriers' own sign, and leave the Fermi level within 0.5 eV of the gap. At 600 and 900 K it is still rising at one of those limits."]}, "run_times": {"this_property": ["r²SCAN+SOC single point with band energies, 3 runs (32 atoms, 24 k-points): from 41 s (bands at 24 k-points) to 2.4 min (bands at 127 k-points) on 16 vCPUs, summing to 5.0 min.", "BoltzTraP2, band interpolation and Boltzmann transport, 3 runs (32 atoms, 30 bands): from 39 s (203 irreducible k-points) to 47 s (106 irreducible k-points) on 4 vCPUs (AMD EPYC), summing to 2.1 min.", "BoltzTraP2, band interpolation and search for valleys (32 atoms, 30 bands, 82 irreducible k-points): 3 s on 4 vCPUs (AMD EPYC).", "Together these used 89 vCPU-minutes."]}}